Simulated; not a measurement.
{"formula": "La4OsPtBr2", "space_group": "P2/m", "property": "optical response and colour of a metal", "method": {"name": "r²SCAN+rVV10", "program": "dft", "known_error": "In our tests on 21 metals, its reflectance near 633 nm missed the measured one by 4 percentage points in the median, but by 19 to 28 in copper, TiN and AuAl₂, and in an earlier test by 38 in VN."}, "notes": ["The spectrum is that of independent particles, without local fields or spin–orbit coupling. The free electrons' damping isn't calculated, but taken as 0.1 eV. The transitions between bands are smeared by 0.1 eV, and their lifetimes, which would smooth peaks and dips, are left out.", "A reflectance is a flat surface's at normal incidence, and the colour is that of its mirror reflection in daylight. They and ε are means over polarisations. The film is free-standing and has that mean ε, and the sunlight is AM1.5G. The sphere is far smaller than the wavelength, and a value for a range is a mean over photon energy. The dip is the lowest clear local minimum from 390 to 750 nm, and its place is only rough.", "r²SCAN+rVV10 misplaces the f levels of La, so the transitions from or to them are unreliable.", "The lowest plasmon is taken as the first energy at which ε₁ rises through zero with an ε₂ under 2, or under 5 if that zero is sharp. The strongest peak of energy loss can lie far higher. Over 8 eV ε₁ often grazes zero, so the plasmon can be many eV wide, and another zero could have counted. Its energy hasn't been tested against measurement."], "values": {"unscreened_plasma_energy_of_free_electrons_eV": 1.96, "least_unscreened_plasma_energy_over_polarisations_eV": 0.8, "polarisation_of_plasmon_and_onset": "in the direction in which the crystal conducts best", "lowest_plasmon_eV": 10.68, "interband_onset_eV": null, "reflectance_percent": {"450 nm": 36, "550 nm": 29, "633 nm": 33, "650 nm": 34}, "permittivity_at_633_nm": {"ε1": 4.9, "ε2": 8.4}, "dip_in_reflectance": {"wavelength_nm": 570, "reflectance_percent": 29}, "interband_ε2": {"0.5 eV": 37, "0.75 eV": 24, "1 eV": 11, "1.25 eV": 7.5, "1.5 eV": 6.4, "2 eV": 7.9, "3 eV": 10, "5 eV": 6.5}, "colour_CIELAB": {"L*": 62, "a*": 4, "b*": -7, "C*": 8}, "sunlight_absorbed_by_an_opaque_piece_percent": 59, "daylight_through_a_10_nm_film_percent": 49, "width_of_hyperbolic_range_eV": 0.02, "absorption_of_a_small_sphere_in_water_um2_per_um3": {"400 to 700 nm": 13, "700 to 1350 nm": 9.6}, "mean_interband_ε2_from_800_to_2500_nm": 16}, "structure": {"cell": {"a": 7.255, "b": 4.197, "c": 8.16, "beta": 107.24}, "sites": [["La", "2m", 0.2555, 0, 0.8015], ["La", "2n", 0.2239, 0.5, 0.2005], ["Os", "1a", 0, 0, 0], ["Pt", "1e", 0.5, 0.5, 0], ["Br", "1f", 0, 0.5, 0.5], ["Br", "1g", 0.5, 0, 0.5]], "relaxed_in": "r²SCAN+rVV10", "starting_structure": "a calculated one from the Alexandria database"}, "ground_state": {"method": "r²SCAN+rVV10", "program": "dft", "energy_above_hull_meV_per_atom": 0, "magnetic_order": "none"}, "notes_on_the_results": {"notes": ["The free electrons' plasma energy is 1.96 eV (2.5 along b, 2.1 along a and 0.8 perpendicular to the ab plane). The plasmon is given for light polarised in the direction in which the crystal conducts best. That polarisation's ε₁ first rises through zero at 1.43 eV, but with an ε₂ of 6.4 that is too damped to count as a plasmon. The lowest zero that is sharp, or has little loss, is the plasmon at 10.68 eV.", "Up to 8 eV, the mean ε₂ of the transitions between bands has local peaks of 9.1 at 1.8 eV, 12 at 4.1 eV and 7.3 at 6.0 eV. For light polarised in the direction in which the crystal conducts best, the ε₂ of the transitions between bands is already over 1 at 0.3 eV, the lowest energy that is looked at, so no onset is given. A clear window, in which it stays under 1 just above the plasmon, is looked for only where the plasmon lies under 5 eV.", "At 633 nm, by axis, ε is 3.0 + 7.7i along b, 3.2 + 6.3i at 9° from a and 8.5 + 11i nearly perpendicular to the ab plane. Depending on the polarisation, the reflectance runs from 28 to 38%, a contrast of 11 points by the unrounded values.", "Between 0.5 and 5 eV, a small sphere of it in water absorbs with its most prominent peak at 2.00 eV, where its cross-section for each volume is 13 μm² per μm³ and ε is 3.2 + 7.3i for the polarisation that absorbs most. By 5 eV that cross-section has risen further, to 73. The sphere's plasmon needs ε₁ near −3.5 and a small ε₂.", "From 0.3 eV, the lowest energy that is looked at, to 1.54 eV, ε₁ is negative for one polarisation and positive for another, and that is the widest of several such stretches. But to count as hyperbolic it has to be larger in size than ε₂ in both, and no such range is 0.05 eV wide. Within that stretch it comes nearest at 1.00 eV, where ε is −14 + 14i along b and 12 + 4.2i perpendicular to the ab plane."]}, "run_times": {"this_property": ["r²SCAN+rVV10 single point with independent-particle optics (8 atoms, 270 k-points, 170 bands, k·p interpolation between the k-points): 63 s on 16 vCPUs (Intel Xeon)."]}}